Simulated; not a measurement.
{"formula": "CaV2O6", "space_group": "C2/m", "property": "point defect", "of": {"defect": "F on O's site", "site": ["O", "4i", 0.0901, 0, 0.7282]}, "method": {"name": "HSE06 supercell at one k-point, with the atoms held where r²SCAN left them after a search in PBEsol, and corrected for its size", "program": "VASP 6.6.1, with our DFT code for the band gap and the permittivities, and pydefect 0.10.1 for the correction"}, "notes": ["Only the nearest neighbours are listed, so longer bonds may be left out.", "In such a compound of V, HSE06's gap may be too wide as well as too narrow, and the levels' depths err with it.", "The remaining notes are on the crystal's structure and ground state.", "A crystal with this formula and space group has been made, but this one began from another, predicted structure, and needn't have the same arrangement of atoms.", "In our tests on thirteen oxides of pentavalent V, the gap in r²SCAN was from 13% narrower than the measured one to 30% wider, and more often wider."], "caution": "Some of these results are doubtful; see the notes after them.", "structure": {"cell": {"a": 10.111, "b": 3.636, "c": 7.131, "beta": 103.51}, "sites": [["Ca", "2a", 0, 0, 0], ["V", "4i", 0.2362, 0, 0.6712], ["O", "4i", 0.0901, 0, 0.7282], ["O", "4i", 0.246, 0, 0.3964], ["O", "4i", 0.36, 0, 0.874]], "relaxed_in": "r²SCAN", "starting_structure": "a calculated one from the Alexandria database"}, "values": {"host_band_gap_eV": 4.51, "stable_charges": [1, 0], "transition_levels": [{"charges": "+1/0", "above_valence_band_eV": 2.25, "below_conduction_band_eV": 2.25}]}, "ground_state": {"method": "r²SCAN", "program": "our DFT code", "energy_above_hull_meV_per_atom": 0, "magnetic_order": "none"}, "notes_on_the_results": {"notes": ["Charges from +1 to −1 were calculated, in a supercell of 54 atoms whose images lie 9.5 Å apart. There, at one mean-value k-point, away from Γ, VASP relaxed eleven defect structures with PBEsol, and then, with r²SCAN, the best at each charge that the defect held. A relaxation stops, often at its first step in the second functional, once it is predicted to gain under 4 meV more in the first or 8 meV in the second, and that gain is counted. One that runs out of steps may have up to 50 meV left. The size correction (after Kumagai and Oba) uses a static permittivity of 7.4 to 17.5 by axis. Of three sites it is on the one that is lowest at a charge of +1, by 0.03 and 0.47 eV in PBEsol. Its other charges were started only there, and on another site its levels may differ.", "VASP then ran HSE06 on three of the defect's structures and on the perfect cell, with the atoms held. Those are the states that were stable in r²SCAN or might become so, and the hybrid hasn't tested any other charge. The valence-band top is the perfect cell's highest level, moved by r²SCAN's step from its k-point to the true top, and the gap of 4.5 eV is HSE06's by our DFT code.", "As the Fermi level rises through the gap, the defect's charge goes from +1 to 0. (+1/0) lies 2.25 eV above the valence-band top and 2.25 eV below the conduction-band bottom. No negative state was found to be stable in the gap.", "Counting from the valence-band top, the study from r²SCAN's energies, in the same gap, has (+1/0) at 2.63 eV; (0/−1) at 4.44 eV. Not all of that study's levels are settled.", "At a charge of +1, it has 1 V at 1.79 Å and 1 Ca at 2.33 Å, where O had 1 V at 1.62 Å and 1 Ca at 2.33 Å. At a charge of 0, with one unpaired electron and 86% of the atoms' spin on one V, it has 1 V at 1.85 Å and 1 Ca at 2.26 Å, where O had 1 V at 1.62 Å and 1 Ca at 2.33 Å.", "At a charge of +1, HSE06 leaves a force of 0.9 eV/Å, net of any in the perfect cell, on an atom, so that state might gain up to some tenths of an eV by relaxing."], "on_the_method": {"known_error": "Twenty donors' levels were 0.13 eV from measured ones on average, but the eight deeper than 0.1 eV were 0.3 off and the worst 1.2."}}, "run_times": {"this_property": ["Our DFT code, r²SCAN single point (9 atoms, 100 k-points): 7 s on 4 vCPUs (AMD EPYC).", "Our DFT code, HSE06 single point with band energies (9 atoms, 50 k-points, bands at 4 k-points): 43 s on 16 vCPUs (AMD EPYC).", "Our DFT code, r²SCAN single point with band energies (9 atoms, 162 k-points, bands at 4 k-points): 7 s on 4 vCPUs (AMD EPYC).", "Our DFT code, r²SCAN DFPT Γ-point phonons, permittivity and Born charges with their ground state (9 atoms, 100 k-points, further k-points of its own for the field's response): 17 s on 16 vCPUs (AMD EPYC).", "pydefect, finite-size charge corrections, 13 runs: 2 to 3 s each on 4 vCPUs, summing to 31 s.", "Its runs, timed or not, include those on the perfect crystal, and the semilocal search for the defect's structures."]}}